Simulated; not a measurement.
{"formula": "LaRh4B", "space_group": "P6/mmm", "property": "optical response and colour of a metal", "method": {"name": "r²SCAN", "program": "dft", "known_error": "In our tests on 21 metals, its reflectance near 633 nm missed the measured one by 4 percentage points in the median, but by 19 to 28 in copper, TiN and AuAl₂, and in an earlier test by 38 in VN."}, "notes": ["The spectrum is that of independent particles, without local fields or spin–orbit coupling. The free electrons' damping isn't calculated, but taken as 0.1 eV. The transitions between bands are smeared by 0.1 eV, and their lifetimes, which would smooth peaks and dips, are left out.", "A reflectance is a flat surface's at normal incidence, and the colour is that of its mirror reflection in daylight. They and ε are means over polarisations. The film is free-standing and has that mean ε, and the sunlight is AM1.5G. The sphere is far smaller than the wavelength, and a value for a range is a mean over photon energy.", "r²SCAN misplaces the f levels of La, so the transitions from or to them are unreliable.", "The lowest plasmon is taken as the first energy at which ε₁ rises through zero with an ε₂ under 2, or under 5 if that zero is sharp. The strongest peak of energy loss can lie far higher. Over 8 eV ε₁ often grazes zero, so the plasmon can be many eV wide, and another zero could have counted. Its energy hasn't been tested against measurement."], "structure": {"cell": {"a": 5.409, "c": 7.398}, "sites": [["La", "1a", 0, 0, 0], ["La", "1b", 0, 0, 0.5], ["Rh", "2c", "1/3", "2/3", 0], ["Rh", "6i", 0.5, 0, 0.2971], ["B", "2d", "1/3", "2/3", 0.5]], "relaxed_in": "r²SCAN", "starting_structure": "a calculated one from the Alexandria database"}, "values": {"unscreened_plasma_energy_of_free_electrons_eV": 3.94, "least_unscreened_plasma_energy_over_polarisations_eV": 3.37, "polarisation_of_plasmon_and_onset": "along c", "lowest_plasmon_eV": 9.79, "interband_onset_eV": null, "reflectance_percent": {"450 nm": 61, "550 nm": 62, "633 nm": 62, "650 nm": 62}, "permittivity_at_633_nm": {"ε1": -2.7, "ε2": 28}, "interband_ε2": {"0.5 eV": 66, "0.75 eV": 49, "1 eV": 38, "1.25 eV": 34, "1.5 eV": 31, "2 eV": 27, "3 eV": 14, "5 eV": 8.0}, "plasmonic_quality_−ε1/ε2_at_633_nm": 0.09, "colour_CIELAB": {"L*": 83, "a*": -1, "b*": 1, "C*": 2}, "sunlight_absorbed_by_an_opaque_piece_percent": 37, "daylight_through_a_10_nm_film_percent": 16, "width_of_hyperbolic_range_eV": 0.0, "absorption_of_a_small_sphere_in_water_um2_per_um3": {"400 to 700 nm": 13, "700 to 1350 nm": 4.1}, "mean_interband_ε2_from_800_to_2500_nm": 41}, "ground_state": {"method": "r²SCAN", "program": "dft", "energy_above_hull_meV_per_atom": 45, "magnetic_order": "none"}, "notes_on_the_results": {"notes": ["The free electrons' plasma energy is 3.94 eV (3.4 across c and 4.9 along c). The plasmon is given for light polarised along c, where the crystal conducts best. With the transitions between bands, the lowest plasmon lies at 9.79 eV, where that polarisation's ε₁ rises through zero and ε₂, with the free electrons' part, is 1.7.", "For light polarised along c, the ε₂ of the transitions between bands is already over 1 at 0.3 eV, the lowest energy that is looked at, so no onset is given. A clear window, in which it stays under 1 just above the plasmon, is looked for only where the plasmon lies under 5 eV.", "At 633 nm, by axis, ε is 2.4 + 30i across c and −13 + 25i along c. Depending on the polarisation, it reflects 59% across c and 68% along c, a contrast of 9 points.", "The absorption of a small sphere of it in water has no strong, clear peak between 0.5 and 5 eV, but rises to 67 μm² per μm³ by 5 eV. The sphere's plasmon needs ε₁ near −3.5 and a small ε₂.", "From 1.09 eV to 2.14 eV, ε₁ is negative for one polarisation and positive for another. But to count as hyperbolic it has to be larger in size than ε₂ in both, and no such range is 0.05 eV wide. Within that stretch it comes nearest at 1.64 eV, where ε is 6.6 + 29i across c and −14 + 32i along c."]}, "run_times": {"this_property": ["r²SCAN single point with independent-particle optics (12 atoms, 384 k-points, 205 bands, k·p interpolation between the k-points): 1.8 min on 4 vCPUs (Intel Xeon)."]}}